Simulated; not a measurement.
{"material": "amorphous Si₀.₆B₀.₄O₁.₈ on monolayer WS₂", "family": "amorphous insulators on monolayer channels", "design": {"channel": "WS2", "host": "Si", "guest": "B", "share": 0.4, "nitrogen": 0}, "what": "one cell of amorphous Si₀.₆B₀.₄O₁.₈", "formula": "B18O81Si27", "method": "Quenched from the melt with the learned potential PET-MAD, which also gave the vibrations, and relaxed with its cell in r²SCAN (our DFT code). The gap with vibrations is from one snapshot, so its difference from the gap at rest is noisy. A gap is at Γ. It passes over one filled level for every 20 anions, and up to as many empty ones that are spread over fewer than ten atoms. The optical permittivity is from r²SCAN in VASP.", "check_against_measurements": {"summary": "This method failed its check, against 20 barriers for holes by photoemission on MoS₂ and WS₂ of one or more layers. A change of insulator was 1.31 eV off (root mean square), where 0.5 was allowed and predicting no change gives 1.28. The values were 1.0 eV off, and the worst, one each of TiO₂ and ZnO, 2.5 eV. Three changes of channel on silica were 0.95 eV off, against 0.57. Six conduction edges by internal photoemission were from 0.4 eV too low to 1.4 eV too high. These figures are from before hydrogen was tethered to the anions in the melt. The channel's gap, which the barrier for electrons subtracts, is unchecked, as are the density, the permittivity and the bonds.", "properties": {}}, "caveats": ["By our own rule, a cell is partly crystallised if its cations' strongest Bragg peak is over half a perfect crystal's. Glassy ones have 0.15 to 0.4 of it, and some lie between.", "The hybrid's gaps of these glasses can miss those of real films by about 2 eV either way. Silica's is 9.9 eV against a measured 8.9 (Afanas'ev and Stesmans, 2000)."], "quench_ps": 13.8, "partly_crystallised": false, "density_g_cm3": 1.927, "optical_permittivity_zz": 2.02, "gap_ev": {"r2scan": 6.423, "hse06": 7.523, "dielectric_dependent_pbe0": 10.817, "dielectric_dependent_pbe0_with_vibrations": 10.514}, "cations": {"B": {"anions_around": 2.944, "median_bond_angstrom": 1.364}, "Si": {"anions_around": 4.0, "median_bond_angstrom": 1.618}}, "largest_force_left_ev_angstrom": 0.023, "structure_from_learned_potential": {"lattice_angstrom": [[12.488, 0.0, 0.0], [0.0, 12.488, 0.0], [0.0, 0.0, 12.488]], "sites_fractional": [["O", 0.4057, 0.9224, 0.9387], ["O", 0.2914, 0.6022, 0.303], ["O", 0.846, 0.4133, 0.1413], ["O", 0.8456, 0.6973, 0.1492], ["Si", 0.6339, 0.8524, 0.0512], ["O", 0.0742, 0.2717, 0.9827], ["O", 0.5132, 0.2513, 0.5609], ["B", 0.5285, 0.342, 0.6233], ["B", 0.9157, 0.992, 0.2941], ["O", 0.1888, 0.824, 0.5796], ["O", 0.5278, 0.8318, 0.3412], ["O", 0.0835, 0.9705, 0.7012], ["Si", 0.7637, 0.4251, 0.2422], ["B", 0.6511, 0.9586, 0.6876], ["O", 0.2333, 0.8151, 0.2473], ["B", 0.118, 0.6894, 0.7673], ["O", 0.9347, 0.2481, 0.4559], ["O", 0.0775, 0.277, 0.613], ["O", 0.27, 0.0488, 0.0451], ["B", 0.074, 0.4489, 0.3708], ["O", 0.435, 0.8831, 0.5257], ["O", 0.213, 0.9538, 0.8632], ["O", 0.2241, 0.4099, 0.6883], ["Si", 0.7019, 0.8422, 0.5801], ["O", 0.3212, 0.2286, 0.6315], ["O", 0.5103, 0.3834, 0.3326], ["B", 0.8398, 0.3698, 0.0419], ["O", 0.8779, 0.6173, 0.5504], ["O", 0.2914, 0.9331, 0.3851], ["O", 0.6817, 0.8537, 0.7119], ["O", 0.0086, 0.8824, 0.8794], ["B", 0.9943, 0.7767, 0.9071], ["Si", 0.0228, 0.1522, 0.9851], ["O", 0.8511, 0.9407, 0.2414], ["O", 0.7171, 0.1228, 0.9535], ["O", 0.6043, 0.0288, 0.7563], ["B", 0.7918, 0.1935, 0.9886], ["Si", 0.3868, 0.3842, 0.3737], ["O", 0.3509, 0.2752, 0.4304], ["O", 0.3092, 0.3933, 0.272], ["O", 0.0505, 0.378, 0.8043], ["O", 0.2673, 0.5906, 0.9278], ["Si", 0.0886, 0.9722, 0.8309], ["O", 0.0524, 0.0881, 0.876], ["Si", 0.3116, 0.0088, 0.9279], ["O", 0.1177, 0.4871, 0.2789], ["O", 0.8953, 0.1603, 0.9957], ["O", 0.3585, 0.111, 0.8675], ["Si", 0.2153, 0.7842, 0.1203], ["O", 0.6337, 0.3589, 0.6449], ["Si", 0.4178, 0.7979, 0.9709], ["O", 0.54, 0.7757, 0.0036], ["Si", 0.4292, 0.2183, 0.8742], ["O", 0.5751, 0.1288, 0.0817], ["Si", 0.1671, 0.0079, 0.1124], ["Si", 0.0601, 0.2594, 0.485], ["O", 0.2149, 0.6336, 0.499], ["O", 0.8219, 0.815, 0.5401], ["O", 0.386, 0.7248, 0.8688], ["O", 0.6122, 0.767, 0.5229], ["O", 0.6917, 0.1823, 0.6937], ["O", 0.0935, 0.4883, 0.9828], ["O", 0.4597, 0.2535, 0.9948], ["Si", 0.3503, 0.9748, 0.493], ["Si", 0.8967, 0.7254, 0.4812], ["O", 0.6452, 0.3959, 0.2003], ["O", 0.8424, 0.4168, 0.5375], ["Si", 0.0337, 0.3857, 0.9328], ["Si", 0.8236, 0.3143, 0.4612], ["O", 0.3342, 0.776, 0.0689], ["O", 0.0666, 0.9685, 0.4925], ["O", 0.7626, 0.2936, 0.0202], ["Si", 0.1868, 0.5664, 0.025], ["O", 0.7362, 0.2451, 0.5243], ["O", 0.2606, 0.0072, 0.5822], ["B", 0.6378, 0.0734, 0.0106], ["Si", 0.2417, 0.4977, 0.2413], ["B", 0.2936, 0.6687, 0.857], ["O", 0.0671, 0.0858, 0.0885], ["O", 0.7487, 0.801, 0.0223], ["O", 0.4204, 0.6876, 0.455], ["O", 0.5366, 0.2018, 0.8026], ["O", 0.5024, 0.2747, 0.1769], ["O", 0.0757, 0.6776, 0.6679], ["O", 0.1115, 0.1464, 0.4489], ["B", 0.2408, 0.9163, 0.2907], ["Si", 0.4993, 0.7902, 0.4611], ["O", 0.67, 0.9719, 0.5774], ["B", 0.5158, 0.2204, 0.0827], ["Si", 0.3331, 0.3401, 0.7001], ["O", 0.4428, 0.4006, 0.6596], ["O", 0.1501, 0.677, 0.0865], ["O", 0.366, 0.4851, 0.4547], ["Si", 0.7883, 0.6737, 0.2631], ["O", 0.6687, 0.7214, 0.2772], ["O", 0.1128, 0.3566, 0.4168], ["O", 0.6088, 0.8706, 0.177], ["O", 0.2273, 0.6922, 0.7738], ["O", 0.9916, 0.5042, 0.4162], ["O", 0.1446, 0.8846, 0.0751], ["O", 0.2537, 0.5034, 0.1145], ["O", 0.9836, 0.0527, 0.345], ["B", 0.8403, 0.7509, 0.0536], ["B", 0.5529, 0.3502, 0.2365], ["B", 0.0552, 0.0551, 0.4295], ["O", 0.0282, 0.4775, 0.6219], ["Si", 0.1283, 0.7137, 0.5538], ["O", 0.7755, 0.5465, 0.2817], ["O", 0.9266, 0.7449, 0.9858], ["O", 0.0538, 0.6984, 0.856], ["O", 0.7918, 0.3446, 0.3399], ["O", 0.0257, 0.7429, 0.4798], ["O", 0.196, 0.0038, 0.2395], ["O", 0.6256, 0.9676, 0.9957], ["B", 0.6106, 0.1383, 0.7524], ["B", 0.6034, 0.8081, 0.2654], ["O", 0.9081, 0.3978, 0.9614], ["O", 0.4143, 0.0861, 0.4836], ["B", 0.6871, 0.2629, 0.6201], ["Si", 0.9361, 0.5042, 0.5348], ["Si", 0.0955, 0.3854, 0.6836], ["Si", 0.148, 0.9453, 0.5928], ["Si", 0.3965, 0.2051, 0.5273], ["Si", 0.3236, 0.6062, 0.4299], ["O", 0.355, 0.3124, 0.8248], ["O", 0.8626, 0.7191, 0.3579]]}, "structure_after_r2scan": {"lattice_angstrom": [[12.466, 0.144, 0.223], [0.144, 12.731, -0.707], [0.223, -0.707, 12.254]], "sites_fractional": [["O", 0.4112, 0.8891, 0.877], ["O", 0.2994, 0.604, 0.3088], ["O", 0.8539, 0.3726, 0.1549], ["O", 0.8487, 0.698, 0.1448], ["Si", 0.6239, 0.84, 0.0502], ["O", 0.071, 0.2842, 0.9996], ["O", 0.5028, 0.2678, 0.5496], ["B", 0.5145, 0.3488, 0.6332], ["B", 0.9144, 0.9716, 0.3015], ["O", 0.1844, 0.8381, 0.5654], ["O", 0.5115, 0.8129, 0.3478], ["O", 0.072, 0.9822, 0.7016], ["Si", 0.7592, 0.4196, 0.2417], ["B", 0.6589, 0.9722, 0.7012], ["O", 0.2448, 0.8233, 0.2316], ["B", 0.1212, 0.6976, 0.7699], ["O", 0.9298, 0.2661, 0.4348], ["O", 0.064, 0.302, 0.5981], ["O", 0.3072, 0.0267, 0.0239], ["B", 0.0824, 0.4479, 0.3787], ["O", 0.4287, 0.8973, 0.5358], ["O", 0.2142, 0.9435, 0.8436], ["O", 0.2116, 0.417, 0.7055], ["Si", 0.6946, 0.8458, 0.5839], ["O", 0.305, 0.2432, 0.6096], ["O", 0.5094, 0.3841, 0.3257], ["B", 0.8448, 0.3407, 0.0457], ["O", 0.8792, 0.6284, 0.568], ["O", 0.2966, 0.9322, 0.3855], ["O", 0.6854, 0.8692, 0.7206], ["O", 0.008, 0.8958, 0.8811], ["B", 0.9987, 0.7972, 0.9159], ["Si", 0.0476, 0.1611, 0.012], ["O", 0.8438, 0.9127, 0.2689], ["O", 0.7594, 0.0694, 0.0237], ["O", 0.626, 0.0532, 0.7766], ["B", 0.8218, 0.1558, 0.0295], ["Si", 0.383, 0.3846, 0.3626], ["O", 0.3536, 0.2739, 0.4058], ["O", 0.3116, 0.3984, 0.2581], ["O", 0.0409, 0.3648, 0.8113], ["O", 0.2604, 0.5717, 0.9162], ["Si", 0.0892, 0.9768, 0.8311], ["O", 0.0679, 0.0943, 0.8928], ["Si", 0.326, 0.9865, 0.894], ["O", 0.1222, 0.4958, 0.2931], ["O", 0.9269, 0.1425, 0.0553], ["O", 0.3681, 0.0861, 0.8365], ["Si", 0.22, 0.7951, 0.1022], ["O", 0.6183, 0.3656, 0.6588], ["Si", 0.4228, 0.7803, 0.9333], ["O", 0.5432, 0.7688, 0.9736], ["Si", 0.4109, 0.205, 0.8606], ["O", 0.5824, 0.1424, 0.026], ["Si", 0.2056, 0.016, 0.1071], ["Si", 0.0544, 0.2683, 0.4677], ["O", 0.2081, 0.6364, 0.5067], ["O", 0.8119, 0.8123, 0.5319], ["O", 0.3937, 0.6798, 0.848], ["O", 0.6009, 0.7721, 0.5323], ["O", 0.6861, 0.1928, 0.6829], ["O", 0.0796, 0.4955, 0.9891], ["O", 0.4292, 0.2408, 0.9888], ["Si", 0.3491, 0.9856, 0.4953], ["Si", 0.8934, 0.7164, 0.4824], ["O", 0.6515, 0.367, 0.1935], ["O", 0.8481, 0.428, 0.5648], ["Si", 0.0254, 0.3859, 0.9431], ["Si", 0.8212, 0.3363, 0.4683], ["O", 0.334, 0.784, 0.0345], ["O", 0.0635, 0.9818, 0.4899], ["O", 0.7855, 0.2538, 0.0116], ["Si", 0.1806, 0.5684, 0.0218], ["O", 0.7355, 0.2646, 0.5231], ["O", 0.2524, 0.0225, 0.585], ["B", 0.6505, 0.058, 0.0249], ["Si", 0.2431, 0.5034, 0.2409], ["B", 0.2934, 0.6386, 0.8434], ["O", 0.1238, 0.1143, 0.1004], ["O", 0.744, 0.7932, 0.0275], ["O", 0.413, 0.6897, 0.4772], ["O", 0.5215, 0.2129, 0.7876], ["O", 0.4971, 0.2653, 0.1647], ["O", 0.073, 0.7135, 0.6754], ["O", 0.1034, 0.1502, 0.4372], ["B", 0.2636, 0.9225, 0.2817], ["Si", 0.4882, 0.7913, 0.4735], ["O", 0.6658, 0.9739, 0.5871], ["B", 0.5048, 0.2152, 0.0601], ["Si", 0.3156, 0.3396, 0.707], ["O", 0.4267, 0.4011, 0.6855], ["O", 0.1524, 0.6891, 0.0772], ["O", 0.3584, 0.4861, 0.4556], ["Si", 0.7879, 0.6671, 0.255], ["O", 0.6786, 0.7339, 0.2888], ["O", 0.1181, 0.3489, 0.3966], ["O", 0.5807, 0.8393, 0.1756], ["O", 0.2268, 0.6668, 0.7649], ["O", 0.0049, 0.4999, 0.4466], ["O", 0.1537, 0.9, 0.0716], ["O", 0.2441, 0.5131, 0.1128], ["O", 0.9887, 0.0382, 0.3319], ["B", 0.8411, 0.7578, 0.0589], ["B", 0.5531, 0.3379, 0.2277], ["B", 0.0531, 0.0569, 0.4221], ["O", 0.0202, 0.5008, 0.6629], ["Si", 0.1226, 0.7287, 0.5544], ["O", 0.7535, 0.5449, 0.2398], ["O", 0.9313, 0.7776, 0.9993], ["O", 0.0648, 0.7153, 0.8681], ["O", 0.7797, 0.3852, 0.3617], ["O", 0.0198, 0.7437, 0.4802], ["O", 0.2452, 0.0123, 0.2313], ["O", 0.6097, 0.9605, 0.0242], ["B", 0.6108, 0.1545, 0.7497], ["B", 0.5925, 0.7948, 0.2695], ["O", 0.8975, 0.3929, 0.9701], ["O", 0.4114, 0.0917, 0.4754], ["B", 0.6799, 0.2756, 0.6213], ["Si", 0.9391, 0.5153, 0.5642], ["Si", 0.084, 0.3963, 0.6948], ["Si", 0.1421, 0.959, 0.5886], ["Si", 0.3914, 0.2161, 0.5082], ["Si", 0.3216, 0.6074, 0.4393], ["O", 0.3241, 0.2885, 0.8216], ["O", 0.8656, 0.6795, 0.3577]]}, "run_times": ["r²SCAN and HSE06 on the channel in our DFT code, 2 runs (3 to 12 atoms): 22 to 28 s each on 16 vCPUs (AMD EPYC, Intel Xeon).", "melt, quench and vibrations of the glass with PET-MAD, 6 runs (126 atoms): 2,717 to 3,313 s each on 4 vCPUs (AMD EPYC).", "r²SCAN relaxation of the glass in our DFT code, 6 runs (126 atoms): 132 to 753 s each on 16 vCPUs (AMD EPYC, Intel Xeon).", "levels of the glass in our DFT code, once with HSE06 and twice with dielectric-dependent PBE0, 6 runs (126 atoms): 256 to 640 s each on 16 vCPUs (AMD EPYC, Intel Xeon).", "melt and quench of the film with PET-MAD, 16 runs (152 atoms): 2,325 to 2,898 s each on 4 vCPUs (AMD EPYC).", "relaxation of the sheet on the film with PET-MAD and D3, 16 runs (188 atoms): 467 to 766 s each on 4 vCPUs (AMD EPYC).", "r²SCAN+rVV10 relaxation of the stack in our DFT code, 16 runs (188 atoms): 66 to 157 s each on 16 vCPUs (AMD EPYC, Intel Xeon)."]}